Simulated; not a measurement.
{"formula": "ScNbCo4", "space_group": "F-43m", "property": "magnetic moments under pressure", "method": {"name": "r²SCAN, from cells of slightly less and more volume with the shape and atoms relaxed, at 0 K", "program": "dft", "known_error": "In our tests of r²SCAN on three strongly magnetic metals, the net moment's fall with pressure was within 12% of the measured one in two of them, but three times too small in YFe₂, and in 29 crystals whose d ln m/d ln V was 1 or more, another meta-GGA found no magnetic order in half, and typically differed by a factor of two in the rest."}, "notes": ["The remaining notes are on the crystal's structure and ground state.", "r²SCAN puts the magnetic metals Cr, Fe and Co too low in energy beside many of their compounds, so one that has been made can seem unstable, most of all where that element is among its competing phases.", "r²SCAN can give a metal moments that are too large, or that the real one lacks, and can choose the wrong order."], "values": {"log_moment_slope_with_log_volume": 1.79, "hydrostatic_bulk_modulus_GPa": 173}, "structure": {"cell": {"a": 6.82}, "sites": [["Sc", "4a", 0, 0, 0], ["Nb", "4c", 0.25, 0.25, 0.25], ["Co", "16e", 0.6252, 0.6252, 0.6252]], "relaxed_in": "r²SCAN", "starting_structure": "a calculated one from the Alexandria database"}, "ground_state": {"method": "r²SCAN", "program": "dft", "energy_above_hull_meV_per_atom": 67, "magnetic_order": "ferromagnetic"}, "notes_on_the_results": {"notes": ["With 2% less and more volume (steps of 0.02 in ln V), and the shape and atoms relaxed, in the same magnetic order, the pressure changes by +3.62 and −3.30 GPa, which is a bulk modulus of 173 GPa.", "The integral of the spin density's size, which is 1.22 μB per atom, changes by −3.59% when squeezed and by +3.58% when stretched, so d ln m/d ln V is 1.79. The net moment changes by −0.074 and +0.072 μB per formula unit."]}, "run_times": {"this_property": ["r²SCAN relaxation in a fixed cell, 3 runs (6 atoms, 10×10×10 k-mesh, spin-polarised, 1 step): 6 to 11 s each on 16 vCPUs, summing to 25 s."]}}